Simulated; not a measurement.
{"formula": "HfZrP2", "space_group": "P-6m2", "property": "relaxed structure and formation energy", "method": {"name": "r²SCAN", "program": "dft", "known_error": "On compounds other than oxides and halides in our tests, it missed measured formation enthalpies by 0.06 eV per atom and volumes by 1.6% on average. Its competing phases and elements may have used any of our builds. Put on one zero, their energies agreed within 0.13 meV per atom in nine of ten, but about one magnetic run in fifty ended in another state."}, "notes": ["A learned potential took the relaxation's first steps, and DFT finished it. No distortion of lower symmetry was looked for, except any that an order of spins or orbitals brings, so the crystal may be unstable against one.", "The values with spin–orbit coupling rest on a further run, with no atom moved. All the others leave it out.", "The hull is built from a list of measured and predicted phases of these elements, in the same method. Most of those were relaxed by a learned potential and then loosely by DFT, which in a few left the potential's cell as it was.", "In our tests the cohesive energies of 22 transition metals missed by 0.4 eV per atom on average, and a compound carries its elements' errors in proportion.", "The states at the Fermi level are averaged over about 0.1 eV.", "A label such as P1 counts that element's sites, in the structure's order.", "The formation energy is relative to hcp Hf, ω-Zr (lower in r²SCAN than its usual form) and black P (measured enthalpies usually start from red P or else from white P, which lies higher)."], "values": {"formation_energy_eV_per_atom": -1.499, "energy_above_hull_meV_per_atom": 0, "cohesive_energy_eV_per_atom": 6.2, "band_gap_eV": 0.0, "states_at_fermi_level_per_eV_per_atom": 0.29, "unenhanced_sommerfeld_coefficient_mJ_per_K2_per_mol_of_atoms": 0.68, "density_g_per_cm3": 7.51, "volume_Å3_per_atom": 18.33, "magnetic_order": "none", "formation_energy_with_spin_orbit_eV_per_atom": -1.498, "band_gap_with_spin_orbit_eV": 0.0, "states_at_fermi_level_with_spin_orbit_per_eV_per_atom": 0.29, "dimensions_of_bonding": 3, "is_polar": false, "nearest_neighbours_Å": {"Hf–P": 2.56, "Zr–P": 2.59}, "neighbours": {"Hf": "6 P (3 at 2.56 and 3 at 2.69 Å), 7 Hf (1 at 3.30 and 6 at 3.69 Å) and 3 Zr at 3.59 Å [HfP₆ octahedron]", "Zr": "6 P (3 at 2.59 and 3 at 2.72 Å), 7 Zr (1 at 3.37 and 6 at 3.69 Å) and 3 Hf at 3.59 Å [ZrP₆ octahedron, angles 86 to 92°]", "P1": "6 Zr at 2.72 Å", "P2": "6 Hf at 2.69 Å", "P3": "3 Hf at 2.56 Å and 3 Zr at 2.59 Å"}, "lowest_mixture_of_other_formulas": [{"formula": "Hf3ZrP4", "space_group": "P3m1", "share_of_atoms": 0.5, "formation_energy_eV_per_atom": -1.468, "structure_is_from": "OQMD"}, {"formula": "HfZr3P4", "space_group": "P3m1", "share_of_atoms": 0.5, "formation_energy_eV_per_atom": -1.528, "structure_is_from": "OQMD"}], "energy_above_that_mixture_meV_per_atom": -1}, "structure": {"cell": {"a": 3.688, "c": 12.455}, "sites": [["Hf", "2g", 0, 0, 0.3676], ["Zr", "2h", "1/3", "2/3", 0.1353], ["P", "1a", 0, 0, 0], ["P", "1d", "1/3", "2/3", 0.5], ["P", "2i", "2/3", "1/3", 0.2537]], "relaxed_in": "r²SCAN", "before_relaxation": {"source": "a calculated one from the Open Quantum Materials Database", "space_group": "P-6m2", "cell": {"a": 3.686, "c": 12.507}, "sites": [["Hf", "2g", 0, 0, 0.3675], ["Zr", "2h", "1/3", "2/3", 0.1354], ["P", "1a", 0, 0, 0], ["P", "1d", "1/3", "2/3", 0.5], ["P", "2i", "2/3", "1/3", 0.2537]]}}, "notes_on_the_results": {"notes": ["Through its 6 P, Hf shares a face with 1 Hf, edges with 6 Hf and 3 Zr, and corners with 6 Hf (Hf–P–Hf 133°) and 3 Zr. Through its 6 P, Zr shares a face with 1 Zr, edges with 3 Hf and 6 Zr, and corners with 3 Hf and 6 Zr (Zr–P–Zr 134°).", "Another structure of this formula, one from OQMD in space group P6_3mc, lies 1 meV per atom below the crystal, which counts as a tie, and has nearly the same volume.", "No lower state came from starting with parallel spins.", "Its electrons could fill whole bands, but these overlap the next by at least 1.06 eV."]}, "run_times": {"relaxation_and_ground_state": ["The learned potential PET-MAD, first guess at the structure, which DFT may not use (8 atoms): 12 s on 4 vCPUs (Intel Xeon).", "r²SCAN single point, 5 runs (8 atoms): from 8 s (300 k-points, light settings) to 20 s (300 k-points, spin-polarised, light settings) on 4 vCPUs (Intel Xeon), summing to 78 s.", "r²SCAN relaxation (8 atoms, 300 k-points, 4 steps): 18 s on 4 vCPUs (Intel Xeon).", "r²SCAN single point with band energies (8 atoms, 484 k-points, bands at 148 k-points): 49 s on 4 vCPUs (Intel Xeon).", "r²SCAN single point with density of states (8 atoms, 192 k-points, 1,536-point k-mesh for the density of states): 27 s on 4 vCPUs (Intel Xeon).", "r²SCAN+SOC single point with density of states (8 atoms, 192 k-points, 1,536-point k-mesh for the density of states): 44 s on 16 vCPUs (Intel Xeon).", "Together these used 24 vCPU-minutes."]}}